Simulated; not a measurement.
{"fragment": "Rh(PF3)3", "formula": "RhP3F9", "face": "RhAl(110)", "about": "Part of a network of reactions for the thermal atomic layer deposition of RhAl on itself. The slab was cut from the crystal at rev-vdW-DF2's lattice (a = 2.990 Å), and is 6.4 Å thick, with its lowest 50% of atoms held and Al and Rh outermost. In rev-vdW-DF2 it had the lowest surface energy of 8 endings of 5 low-index faces that aren't polar, each in its smallest cell, at chemical potentials midway between those of the film's equilibria with its two neighbouring solids. In rev-vdW-DF2's tests of this slab with Cl, CO and an adatom, a finer k-mesh than the energies' moved an energy of adsorption by up to 0.04 eV (2.3%), a wider cell (where the site was the same) by 0.009 eV (0.5%), and more held layers by 0.06 eV (3.7%), where the percentages are of those energies' mean size.", "method": "Plane-wave PAW DFT. rev-vdW-DF2 made the structures and vibrations, from starts that learned potentials proposed, and r²SCAN+rVV10, optB88-vdW and RPBE are single points on those structures. optB88-vdW is close kin to rev-vdW-DF2, so their agreement shows little, and RPBE has no dispersion, so it binds large fragments too weakly. A star marks what is adsorbed. Each fragment is alone in its cell on a clean face, where a film that grows is crowded and rough. Energies are electronic, with no zero-point energy unless they say so. The slab is Al56Rh56, with its lowest 56 atoms held, in a cell of 1.77 nm² by 25 Å, with a dipole correction. Its k-mesh is 2×2 shifted for structures and 2×2 shifted for energies, which are extrapolated from a Gaussian smearing of 0.2 eV. Each energy had a search for lower electronic states. rev-vdW-DF2's also tested for a magnet, and the other methods have spin only where it found one. Free molecules and solids were relaxed in rev-vdW-DF2 too, in cells and meshes of their own, and each method has one cutoff for them and the slab. Atoms count as bonded within 1.22 times the sum of their covalent radii plus 0.1 Å, and hollows of different stacking aren't told apart. Wavenumbers are with the slab held still, so by the reduced mass the stretch of a bond to one of its atoms is too low, by up to about half where that atom is much the lighter.", "search": "The learned potential PET-MAD relaxed 112 starts, which were made by docking it at random sites. It then tried 96 changes to the lowest. Another learned potential relaxed 144 more starts. DFT relaxed 4 of the proposed structures.", "known_errors": ["Against 9 binding energies of H, O and small molecules on Ru, Rh and Ir, derived from measurements, the mean absolute error was 0.33 eV (29% of the mean size) in rev-vdW-DF2, 0.49 (43%) in r²SCAN+rVV10, 0.33 (29%) in optB88-vdW and 0.29 (25%) in RPBE. In rev-vdW-DF2, all of them were too strong. RPBE's error is mostly that of NH₃ and two alkanes, which it binds too weakly or not at all. In rev-vdW-DF2, 7 differences between them of over 0.2 eV (0.61 on average) were 25% off, and 100% had the right sign. So rev-vdW-DF2 missed our pass mark (0.2 eV and 25%, with differences under 50% off and 85% right in sign). Trends between faces are barely tested. No measured case had a halogen, a precursor or a large ligand, or was on Mo or a compound.", "In all 26 whole reactions that were checked against tabulated enthalpies (of metal halides, carbonyls and RuO₄), all four methods put the way from the gaseous precursor to the film too far uphill, by a mean 1.6 to 1.9 eV a molecule (47% to 57% of the mean size). Their spread doesn't show this error, and how it's shared among the steps is unknown.", "A random 75 early fragments were searched again, about three times as hard and from another seed. In rev-vdW-DF2 that found a state over 0.1 eV lower (3% of a mean formation energy) in 6 of them, by at most 0.8 eV. The larger ones among them had had about 50 to 65 starts on PET-MAD, where later ones have 112."], "first_starts_that_became_something_else_on_PET-MAD": {"Rh(PF2)(PF3)2* + F*": 31, "Rh(PF2)2(PF3)* + 2 F*": 17, "Rh(PF2)(PF)(PF3)* + 3 F*": 14, "Rh(PF)(PF3)2* + 2 F*": 5, "others": 11}, "formation_energy_eV": {"reaction": "Rh(solid) + 9 HF(g) + 3 PH3(g) → Rh(PF3)3* + 9 H2(g)", "rev-vdW-DF2": -7.72, "r²SCAN+rVV10": -8.72, "optB88-vdW": -8.22, "RPBE": -5.08, "range": "3.64 eV, 49% of their mean size (1.00 eV without RPBE)", "signs": "agree"}, "in_rev-vdW-DF2": {"bonded": "Rh to 2 Al and 2 Rh", "bonds_to_the_slab_Å": {"Rh1–Al(s)": [2.53, 2.55], "Rh1–Rh(s)": [3.0, 3.02]}, "own_bonds_Å": {"Rh1–P3": 2.21, "F2–P3": 1.59, "P3–F4": 1.59, "P3–F5": 1.59, "Rh1–P7": 2.22, "F6–P7": 1.58, "P7–F8": 1.58, "P7–F9": 1.59, "Rh1–P11": 2.24, "F10–P11": 1.58, "P11–F12": 1.59, "P11–F13": 1.59}, "bader_charge_e": -0.93, "bader_charges_e": {"Rh1": -0.81, "F2": -0.79, "P3": 2.37, "F4": -0.82, "F5": -0.81, "F6": -0.81, "P7": 2.38, "F8": -0.79, "F9": -0.82, "F10": -0.79, "P11": 2.36, "F12": -0.81, "F13": -0.81}, "work_function_eV": {"clean": 5.02, "with_it": 5.28}, "d_band_centre_of_the_bonded_atoms_when_clean_eV": -1.62, "largest_move_of_a_slab_atom_Å": 0.08, "wavenumbers_cm-1": "16 30 34 37 38 48 60 63 70 74 84 114 156 169 174 194 195 202 245 262 277 319 329 340 351 361 372 471 478 492 763 771 783 788 794 801 805 812 844", "structure_Å": "Rh1 0.00 0.00 1.98; F2 -1.44 1.12 4.56; P3 -1.46 1.32 2.99; F4 -3.04 1.22 2.84; F5 -1.32 2.90 3.04; F6 0.96 -2.90 3.23; P7 -0.27 -1.92 3.06; F8 -0.63 -1.79 4.59; F9 -1.36 -3.03 2.71; F10 1.72 0.52 4.66; P11 1.83 0.68 3.09; F12 2.35 2.17 3.09; F13 3.23 -0.05 2.93; Al(s) 1.20 0.89 -0.06; Al(s) -1.31 -0.88 -0.02; Rh(s) -1.28 1.74 -0.13; Rh(s) 1.18 -1.75 -0.15"}, "run_times": ["a search for a fragment's poses with the learned potential PET-MAD (125 atoms): 857 s on 16 vCPUs (AMD EPYC).", "relaxations with a learned potential, and not DFT (125 atoms): 44 s on one shared H100.", "rev-vdW-DF2 relaxation of a slab, 5 runs (112 to 125 atoms): 67 to 419 s each on 16 vCPUs (AMD EPYC).", "rev-vdW-DF2 single point on a slab, with a search for lower electronic states, 3 runs (112 to 125 atoms): 44 to 496 s each on 16 vCPUs (AMD EPYC).", "r²SCAN+rVV10 single point on a slab, with a search for lower electronic states, 2 runs (112 to 125 atoms): 207 to 890 s each on 16 vCPUs (AMD EPYC, Intel Xeon).", "optB88-vdW single point on a slab, with a search for lower electronic states, 2 runs (112 to 125 atoms): 40 to 58 s each on 16 vCPUs (AMD EPYC).", "RPBE single point on a slab, with a search for lower electronic states, 2 runs (112 to 125 atoms): 45 to 74 s each on 16 vCPUs (AMD EPYC, Intel Xeon).", "rev-vdW-DF2 force constants of an adsorbate by finite differences in the DFT code, 3 runs (125 atoms): 611 to 2,217 s each on 16 vCPUs (AMD EPYC, Intel Xeon)."]}